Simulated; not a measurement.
{"series": "A radical breaks one of a surface atom's bonds (the etchant: Cl; the surface: β-Si₃N₄(0001) with 6.0 F and 6.0 NH per nm²; the site: 1; the atom's end groups at first: F; the atom that the radical attacks: the reacting one; the kind of bond: one to the solid; the earlier steps' gas: HF)", "what_changes": "the number of earlier steps on that atom", "about": "These values are gathered from the members' own records, and the series may have further members that aren't given here. A pair of members is compared in the methods that have both. The methods disagree on it if two put it in opposite orders, each by more than any stated margin, and it's otherwise too close to tell if one is within that margin. Signs are counted likewise. A percentage is null where the mean size is within the margin. Agreement between methods doesn't show that they're right.", "quantities": [{"quantity": "the barrier from the lowest earlier minimum on the surface to the saddle, in eV", "methods_and_checks": ["Plane-wave PAW DFT on slabs in the DFT code, with no zero-point terms. A learned potential proposed the structures, r²SCAN+rVV10 converged them, and any other method is a single point on those. For five abstractions of H from silanes and germane by H or Br atoms in the gas, whose measured activation energies are 0.03 to 0.22 eV, r²SCAN+rVV10 and HSE06-D3(BJ) gave no barrier, and CCSD(T) on r²SCAN+rVV10's paths was 67% too low, so all missed our mark. The highest step of one atom's removal didn't predict the measured activation energies of eight whole etches of Si and SiO₂, and missed our mark. Three of those, all by halogens or their atoms, had a stage for which no path to a stable product was found, and the other five were off by 0.8 eV on average (about 80%). RPBE has no dispersion term, so can put a state that dispersion binds, as it does a large adsorbed molecule, far too high. The methods' agreement is therefore also counted without it. A value “on a cluster” is a hybrid's on the slab, corrected to the named method on a cluster that is cut from it, and so isn't independent of that hybrid's."], "members": [{"member": "0, (*N)₂(*NH)SiF, bond to *NH (a back bond)", "note": "Its own record lists a doubt. Its saddle is very loose, or another motion's. DFT also followed a path whose top lies 0.32 eV lower. It was passed over for a side reaction or for its product, so there may be an easier way. It rests on a state in which the gas has taken part of an electron from the slab with no covalent bond, which semilocal DFT probably puts too low.", "r²SCAN+rVV10": 4.28, "CCSD(T) on a cluster": 4.38, "HSE06-D3(BJ)": 4.15, "rev-vdW-DF2": 4.21, "RPBE": 4.26, "ωB97M-V on a cluster": 4.34}, {"member": "1, (*N)₂SiF₂, bond to *N (a back bond)", "note": "Its own record lists a doubt. Its saddle is very loose, or another motion's. It rests on a state in which the gas has taken part of an electron from the slab with no covalent bond, which semilocal DFT probably puts too low. In its product the site's dative bond has parted too.", "r²SCAN+rVV10": 0.3, "CCSD(T) on a cluster": 0.23, "HSE06-D3(BJ)": 0.14, "rev-vdW-DF2": 0.45, "RPBE": 0.13, "ωB97M-V on a cluster": 0.08}, {"member": "2, (*N)SiF₃, bond to *N (a back bond)", "note": "Its own record lists a doubt. Its path was found by leading the etchant in along one line, and a free one may react elsewhere first.", "r²SCAN+rVV10": 0.62, "HSE06-D3(BJ)": 0.74, "rev-vdW-DF2": 0.57, "RPBE": 0.35}], "agreement": {"margin": 0.03, "all methods but CCSD(T) on a cluster and RPBE and ωB97M-V on a cluster": {"on_each_member's_sign": {"agree": 3, "disagree": 0}, "on_each_pair's_order": {"agree": 3, "disagree": 0}}, "all methods": {"on_each_member's_sign": {"agree": 3, "disagree": 0}, "on_each_pair's_order": {"agree": 3, "disagree": 0}}, "HSE06-D3(BJ) against r²SCAN+rVV10": {"on_each_member's_sign": {"agree": 3, "disagree": 0}, "on_each_pair's_order": {"agree": 3, "disagree": 0}, "mean_difference": -0.0567, "mean_absolute_difference_as_percent_of_the_mean_size": 7.9, "mean_absolute_difference_in_changes_between_members_as_percent_of_their_mean_size": 7.0}, "rev-vdW-DF2 against r²SCAN+rVV10": {"on_each_member's_sign": {"agree": 3, "disagree": 0}, "on_each_pair's_order": {"agree": 3, "disagree": 0}, "mean_difference": 0.01, "mean_absolute_difference_as_percent_of_the_mean_size": 5.2, "mean_absolute_difference_in_changes_between_members_as_percent_of_their_mean_size": 5.5}, "RPBE against r²SCAN+rVV10": {"on_each_member's_sign": {"agree": 3, "disagree": 0}, "on_each_pair's_order": {"agree": 3, "disagree": 0}, "mean_difference": -0.153, "mean_absolute_difference_as_percent_of_the_mean_size": 8.8, "mean_absolute_difference_in_changes_between_members_as_percent_of_their_mean_size": 6.3}, "CCSD(T) on a cluster against r²SCAN+rVV10": {"on_each_member's_sign": {"agree": 2, "disagree": 0}, "on_each_pair's_order": {"agree": 1, "disagree": 0}, "mean_difference": 0.015, "mean_absolute_difference_as_percent_of_the_mean_size": 3.7, "mean_absolute_difference_in_changes_between_members_as_percent_of_their_mean_size": 4.3}, "ωB97M-V on a cluster against r²SCAN+rVV10": {"on_each_member's_sign": {"agree": 2, "disagree": 0}, "on_each_pair's_order": {"agree": 1, "disagree": 0}, "mean_difference": -0.08, "mean_absolute_difference_as_percent_of_the_mean_size": 6.1, "mean_absolute_difference_in_changes_between_members_as_percent_of_their_mean_size": 7.0}}}, {"quantity": "the largest rise on the whole way from the reactants to the products, any desorption included, in eV", "methods_and_checks": ["Plane-wave PAW DFT on slabs in the DFT code, with no zero-point terms. A learned potential proposed the structures, r²SCAN+rVV10 converged them, and any other method is a single point on those. For five abstractions of H from silanes and germane by H or Br atoms in the gas, whose measured activation energies are 0.03 to 0.22 eV, r²SCAN+rVV10 and HSE06-D3(BJ) gave no barrier, and CCSD(T) on r²SCAN+rVV10's paths was 67% too low, so all missed our mark. The highest step of one atom's removal didn't predict the measured activation energies of eight whole etches of Si and SiO₂, and missed our mark. Three of those, all by halogens or their atoms, had a stage for which no path to a stable product was found, and the other five were off by 0.8 eV on average (about 80%). RPBE has no dispersion term, so can put a state that dispersion binds, as it does a large adsorbed molecule, far too high. The methods' agreement is therefore also counted without it. A value “on a cluster” is a hybrid's on the slab, corrected to the named method on a cluster that is cut from it, and so isn't independent of that hybrid's."], "members": [{"member": "0, (*N)₂(*NH)SiF, bond to *NH (a back bond)", "note": "Its own record lists a doubt. Its saddle is very loose, or another motion's. It rests on a state in which the gas has taken part of an electron from the slab with no covalent bond, which semilocal DFT probably puts too low.", "r²SCAN+rVV10": 4.28, "CCSD(T) on a cluster": 4.41, "HSE06-D3(BJ)": 4.15, "rev-vdW-DF2": 4.21, "RPBE": 4.26, "ωB97M-V on a cluster": 4.35}, {"member": "1, (*N)₂SiF₂, bond to *N (a back bond)", "note": "Its own record lists a doubt. Its saddle is very loose, or another motion's. It rests on a state in which the gas has taken part of an electron from the slab with no covalent bond, which semilocal DFT probably puts too low. In its product the site's dative bond has parted too.", "r²SCAN+rVV10": 0.3, "CCSD(T) on a cluster": 0.28, "HSE06-D3(BJ)": 0.14, "rev-vdW-DF2": 0.45, "RPBE": 0.13, "ωB97M-V on a cluster": 0.12}, {"member": "2, (*N)SiF₃, bond to *N (a back bond)", "note": "Its own record lists a doubt. Its path was found by leading the etchant in along one line, and a free one may react elsewhere first.", "r²SCAN+rVV10": 0.62, "HSE06-D3(BJ)": 0.74, "rev-vdW-DF2": 0.57, "RPBE": 0.35}], "agreement": {"margin": 0.03, "all methods but CCSD(T) on a cluster and RPBE and ωB97M-V on a cluster": {"on_each_member's_sign": {"agree": 3, "disagree": 0}, "on_each_pair's_order": {"agree": 3, "disagree": 0}}, "all methods": {"on_each_member's_sign": {"agree": 3, "disagree": 0}, "on_each_pair's_order": {"agree": 3, "disagree": 0}}, "HSE06-D3(BJ) against r²SCAN+rVV10": {"on_each_member's_sign": {"agree": 3, "disagree": 0}, "on_each_pair's_order": {"agree": 3, "disagree": 0}, "mean_difference": -0.0567, "mean_absolute_difference_as_percent_of_the_mean_size": 7.9, "mean_absolute_difference_in_changes_between_members_as_percent_of_their_mean_size": 7.0}, "rev-vdW-DF2 against r²SCAN+rVV10": {"on_each_member's_sign": {"agree": 3, "disagree": 0}, "on_each_pair's_order": {"agree": 3, "disagree": 0}, "mean_difference": 0.01, "mean_absolute_difference_as_percent_of_the_mean_size": 5.2, "mean_absolute_difference_in_changes_between_members_as_percent_of_their_mean_size": 5.5}, "RPBE against r²SCAN+rVV10": {"on_each_member's_sign": {"agree": 3, "disagree": 0}, "on_each_pair's_order": {"agree": 3, "disagree": 0}, "mean_difference": -0.153, "mean_absolute_difference_as_percent_of_the_mean_size": 8.8, "mean_absolute_difference_in_changes_between_members_as_percent_of_their_mean_size": 6.3}, "CCSD(T) on a cluster against r²SCAN+rVV10": {"on_each_member's_sign": {"agree": 2, "disagree": 0}, "on_each_pair's_order": {"agree": 1, "disagree": 0}, "mean_difference": 0.055, "mean_absolute_difference_as_percent_of_the_mean_size": 3.3, "mean_absolute_difference_in_changes_between_members_as_percent_of_their_mean_size": 3.8}, "ωB97M-V on a cluster against r²SCAN+rVV10": {"on_each_member's_sign": {"agree": 2, "disagree": 0}, "on_each_pair's_order": {"agree": 1, "disagree": 0}, "mean_difference": -0.055, "mean_absolute_difference_as_percent_of_the_mean_size": 5.5, "mean_absolute_difference_in_changes_between_members_as_percent_of_their_mean_size": 6.3}}}, {"quantity": "the saddle's energy from the gas, in eV", "methods_and_checks": ["Plane-wave PAW DFT on slabs in the DFT code, with no zero-point terms. A learned potential proposed the structures, r²SCAN+rVV10 converged them, and any other method is a single point on those. For five abstractions of H from silanes and germane by H or Br atoms in the gas, whose measured activation energies are 0.03 to 0.22 eV, r²SCAN+rVV10 and HSE06-D3(BJ) gave no barrier, and CCSD(T) on r²SCAN+rVV10's paths was 67% too low, so all missed our mark. The highest step of one atom's removal didn't predict the measured activation energies of eight whole etches of Si and SiO₂, and missed our mark. Three of those, all by halogens or their atoms, had a stage for which no path to a stable product was found, and the other five were off by 0.8 eV on average (about 80%). RPBE has no dispersion term, so can put a state that dispersion binds, as it does a large adsorbed molecule, far too high. The methods' agreement is therefore also counted without it. A value “on a cluster” is a hybrid's on the slab, corrected to the named method on a cluster that is cut from it, and so isn't independent of that hybrid's."], "members": [{"member": "0, (*N)₂(*NH)SiF, bond to *NH (a back bond)", "note": "Its own record lists a doubt. Its saddle is very loose, or another motion's. ", "r²SCAN+rVV10": 3.78, "CCSD(T) on a cluster": 4.41, "HSE06-D3(BJ)": 4.06, "rev-vdW-DF2": 3.52, "RPBE": 4.1, "ωB97M-V on a cluster": 4.35}, {"member": "1, (*N)₂SiF₂, bond to *N (a back bond)", "note": "Its own record lists a doubt. Its saddle is very loose, or another motion's. In its product the site's dative bond has parted too.", "r²SCAN+rVV10": -0.23, "CCSD(T) on a cluster": 0.28, "HSE06-D3(BJ)": 0.03, "rev-vdW-DF2": -0.26, "RPBE": -0.06, "ωB97M-V on a cluster": 0.12}, {"member": "2, (*N)SiF₃, bond to *N (a back bond)", "note": "Its own record lists a doubt. Its path was found by leading the etchant in along one line, and a free one may react elsewhere first.", "r²SCAN+rVV10": 0.01, "CCSD(T) on a cluster": 0.63, "HSE06-D3(BJ)": 0.29, "rev-vdW-DF2": -0.11, "RPBE": 0.11, "ωB97M-V on a cluster": 0.43}], "agreement": {"margin": 0.03, "all methods but CCSD(T) on a cluster and RPBE and ωB97M-V on a cluster": {"on_each_member's_sign": {"agree": 1, "disagree": 1, "too_close_to_tell": 1}, "on_each_pair's_order": {"agree": 3, "disagree": 0}}, "all methods": {"on_each_member's_sign": {"agree": 1, "disagree": 2}, "on_each_pair's_order": {"agree": 3, "disagree": 0}}, "HSE06-D3(BJ) against r²SCAN+rVV10": {"on_each_member's_sign": {"agree": 1, "disagree": 0, "too_close_to_tell": 2}, "on_each_pair's_order": {"agree": 3, "disagree": 0}, "mean_difference": 0.273, "mean_absolute_difference_as_percent_of_the_mean_size": 20.4, "mean_absolute_difference_in_changes_between_members_as_percent_of_their_mean_size": 0.5}, "rev-vdW-DF2 against r²SCAN+rVV10": {"on_each_member's_sign": {"agree": 2, "disagree": 0, "too_close_to_tell": 1}, "on_each_pair's_order": {"agree": 3, "disagree": 0}, "mean_difference": -0.137, "mean_absolute_difference_as_percent_of_the_mean_size": 10.2, "mean_absolute_difference_in_changes_between_members_as_percent_of_their_mean_size": 5.7}, "CCSD(T) on a cluster against r²SCAN+rVV10": {"on_each_member's_sign": {"agree": 1, "disagree": 1, "too_close_to_tell": 1}, "on_each_pair's_order": {"agree": 3, "disagree": 0}, "mean_difference": 0.587, "mean_absolute_difference_as_percent_of_the_mean_size": 43.8, "mean_absolute_difference_in_changes_between_members_as_percent_of_their_mean_size": 3.0}, "RPBE against r²SCAN+rVV10": {"on_each_member's_sign": {"agree": 2, "disagree": 0, "too_close_to_tell": 1}, "on_each_pair's_order": {"agree": 3, "disagree": 0}, "mean_difference": 0.197, "mean_absolute_difference_as_percent_of_the_mean_size": 14.7, "mean_absolute_difference_in_changes_between_members_as_percent_of_their_mean_size": 5.5}, "ωB97M-V on a cluster against r²SCAN+rVV10": {"on_each_member's_sign": {"agree": 1, "disagree": 1, "too_close_to_tell": 1}, "on_each_pair's_order": {"agree": 3, "disagree": 0}, "mean_difference": 0.447, "mean_absolute_difference_as_percent_of_the_mean_size": 33.3, "mean_absolute_difference_in_changes_between_members_as_percent_of_their_mean_size": 5.5}}}, {"quantity": "the adsorption energy, in eV", "methods_and_checks": ["Plane-wave PAW DFT on slabs in the DFT code, with no zero-point terms. A learned potential proposed the structures, r²SCAN+rVV10 converged them, and any other method is a single point on those. For five abstractions of H from silanes and germane by H or Br atoms in the gas, whose measured activation energies are 0.03 to 0.22 eV, r²SCAN+rVV10 and HSE06-D3(BJ) gave no barrier, and CCSD(T) on r²SCAN+rVV10's paths was 67% too low, so all missed our mark. The highest step of one atom's removal didn't predict the measured activation energies of eight whole etches of Si and SiO₂, and missed our mark. Three of those, all by halogens or their atoms, had a stage for which no path to a stable product was found, and the other five were off by 0.8 eV on average (about 80%). RPBE has no dispersion term, so can put a state that dispersion binds, as it does a large adsorbed molecule, far too high. The methods' agreement is therefore also counted without it. A value “on a cluster” is a hybrid's on the slab, corrected to the named method on a cluster that is cut from it, and so isn't independent of that hybrid's."], "members": [{"member": "0, (*N)₂(*NH)SiF, bond to *NH (a back bond)", "note": "Its own record lists a doubt. It rests on a state in which the gas has taken part of an electron from the slab with no covalent bond, which semilocal DFT probably puts too low.", "r²SCAN+rVV10": -0.5, "CCSD(T) on a cluster": 0.03, "HSE06-D3(BJ)": -0.08, "rev-vdW-DF2": -0.69, "RPBE": -0.16, "ωB97M-V on a cluster": 0.01}, {"member": "1, (*N)₂SiF₂, bond to *N (a back bond)", "note": "Its own record lists a doubt. It rests on a state in which the gas has taken part of an electron from the slab with no covalent bond, which semilocal DFT probably puts too low. In its product the site's dative bond has parted too.", "r²SCAN+rVV10": -0.52, "CCSD(T) on a cluster": 0.05, "HSE06-D3(BJ)": -0.11, "rev-vdW-DF2": -0.7, "RPBE": -0.19, "ωB97M-V on a cluster": 0.04}, {"member": "2, (*N)SiF₃, bond to *N (a back bond)", "note": "Its own record lists a doubt.", "r²SCAN+rVV10": -0.61, "HSE06-D3(BJ)": -0.46, "rev-vdW-DF2": -0.68, "RPBE": -0.24}], "agreement": {"margin": 0.03, "all methods but CCSD(T) on a cluster and RPBE and ωB97M-V on a cluster": {"on_each_member's_sign": {"agree": 3, "disagree": 0}, "on_each_pair's_order": {"agree": 0, "disagree": 0, "too_close_to_tell": 3}}, "all methods": {"on_each_member's_sign": {"agree": 1, "disagree": 1, "too_close_to_tell": 1}, "on_each_pair's_order": {"agree": 0, "disagree": 0, "too_close_to_tell": 3}}, "HSE06-D3(BJ) against r²SCAN+rVV10": {"on_each_member's_sign": {"agree": 3, "disagree": 0}, "on_each_pair's_order": {"agree": 2, "disagree": 0, "too_close_to_tell": 1}, "mean_difference": 0.327, "mean_absolute_difference_as_percent_of_the_mean_size": 60.1, "mean_absolute_difference_in_changes_between_members_as_percent_of_their_mean_size": 245.5}, "rev-vdW-DF2 against r²SCAN+rVV10": {"on_each_member's_sign": {"agree": 3, "disagree": 0}, "on_each_pair's_order": {"agree": 0, "disagree": 0, "too_close_to_tell": 3}, "mean_difference": -0.147, "mean_absolute_difference_as_percent_of_the_mean_size": 27.0, "mean_absolute_difference_in_changes_between_members_as_percent_of_their_mean_size": 109.1}, "RPBE against r²SCAN+rVV10": {"on_each_member's_sign": {"agree": 3, "disagree": 0}, "on_each_pair's_order": {"agree": 2, "disagree": 0, "too_close_to_tell": 1}, "mean_difference": 0.347, "mean_absolute_difference_as_percent_of_the_mean_size": 63.8, "mean_absolute_difference_in_changes_between_members_as_percent_of_their_mean_size": 36.4}, "CCSD(T) on a cluster against r²SCAN+rVV10": {"on_each_member's_sign": {"agree": 0, "disagree": 1, "too_close_to_tell": 1}, "on_each_pair's_order": {"agree": 0, "disagree": 0, "too_close_to_tell": 1}, "mean_difference": 0.55, "mean_absolute_difference_as_percent_of_the_mean_size": 107.8, "mean_absolute_difference_in_changes_between_members_as_percent_of_their_mean_size": null}, "ωB97M-V on a cluster against r²SCAN+rVV10": {"on_each_member's_sign": {"agree": 0, "disagree": 1, "too_close_to_tell": 1}, "on_each_pair's_order": {"agree": 0, "disagree": 0, "too_close_to_tell": 1}, "mean_difference": 0.535, "mean_absolute_difference_as_percent_of_the_mean_size": 104.9, "mean_absolute_difference_in_changes_between_members_as_percent_of_their_mean_size": null}}}, {"quantity": "the reaction energy, in eV", "methods_and_checks": ["Plane-wave PAW DFT on slabs in the DFT code, with no zero-point terms. A learned potential proposed the structures, r²SCAN+rVV10 converged them, and any other method is a single point on those. For five abstractions of H from silanes and germane by H or Br atoms in the gas, whose measured activation energies are 0.03 to 0.22 eV, r²SCAN+rVV10 and HSE06-D3(BJ) gave no barrier, and CCSD(T) on r²SCAN+rVV10's paths was 67% too low, so all missed our mark. The highest step of one atom's removal didn't predict the measured activation energies of eight whole etches of Si and SiO₂, and missed our mark. Three of those, all by halogens or their atoms, had a stage for which no path to a stable product was found, and the other five were off by 0.8 eV on average (about 80%). RPBE has no dispersion term, so can put a state that dispersion binds, as it does a large adsorbed molecule, far too high. The methods' agreement is therefore also counted without it. A value “on a cluster” is a hybrid's on the slab, corrected to the named method on a cluster that is cut from it, and so isn't independent of that hybrid's."], "members": [{"member": "0, (*N)₂(*NH)SiF, bond to *NH (a back bond)", "note": "Other bonds changed too, so its value isn't this step's. "}, {"member": "1, (*N)₂SiF₂, bond to *N (a back bond)", "note": "Its own record lists a doubt. It's to the lowest product found. The path's own is -0.83 eV in r²SCAN+rVV10. The lowest product also has Si85–N99 parted, which its energy includes.", "r²SCAN+rVV10": -0.85, "CCSD(T) on a cluster": -0.4, "HSE06-D3(BJ)": -0.56, "rev-vdW-DF2": -0.85, "RPBE": -0.95, "ωB97M-V on a cluster": -0.48}, {"member": "2, (*N)SiF₃, bond to *N (a back bond)", "note": "Its own record lists a doubt.", "r²SCAN+rVV10": 0.01, "CCSD(T) on a cluster": 0.42, "HSE06-D3(BJ)": 0.2, "rev-vdW-DF2": -0.19, "RPBE": -0.81, "ωB97M-V on a cluster": 0.3}], "agreement": {"margin": 0.03, "all methods but CCSD(T) on a cluster and RPBE and ωB97M-V on a cluster": {"on_each_member's_sign": {"agree": 1, "disagree": 1}, "on_each_pair's_order": {"agree": 1, "disagree": 0}}, "all methods": {"on_each_member's_sign": {"agree": 1, "disagree": 1}, "on_each_pair's_order": {"agree": 1, "disagree": 0}}, "HSE06-D3(BJ) against r²SCAN+rVV10": {"on_each_member's_sign": {"agree": 1, "disagree": 0, "too_close_to_tell": 1}, "on_each_pair's_order": {"agree": 1, "disagree": 0}, "mean_difference": 0.24, "mean_absolute_difference_as_percent_of_the_mean_size": 55.8, "mean_absolute_difference_in_changes_between_members_as_percent_of_their_mean_size": 11.6}, "rev-vdW-DF2 against r²SCAN+rVV10": {"on_each_member's_sign": {"agree": 1, "disagree": 0, "too_close_to_tell": 1}, "on_each_pair's_order": {"agree": 1, "disagree": 0}, "mean_difference": -0.1, "mean_absolute_difference_as_percent_of_the_mean_size": 23.3, "mean_absolute_difference_in_changes_between_members_as_percent_of_their_mean_size": 23.3}, "CCSD(T) on a cluster against r²SCAN+rVV10": {"on_each_member's_sign": {"agree": 1, "disagree": 0, "too_close_to_tell": 1}, "on_each_pair's_order": {"agree": 1, "disagree": 0}, "mean_difference": 0.43, "mean_absolute_difference_as_percent_of_the_mean_size": 100.0, "mean_absolute_difference_in_changes_between_members_as_percent_of_their_mean_size": 4.7}, "RPBE against r²SCAN+rVV10": {"on_each_member's_sign": {"agree": 1, "disagree": 0, "too_close_to_tell": 1}, "on_each_pair's_order": {"agree": 1, "disagree": 0}, "mean_difference": -0.46, "mean_absolute_difference_as_percent_of_the_mean_size": 107.0, "mean_absolute_difference_in_changes_between_members_as_percent_of_their_mean_size": 83.7}, "ωB97M-V on a cluster against r²SCAN+rVV10": {"on_each_member's_sign": {"agree": 1, "disagree": 0, "too_close_to_tell": 1}, "on_each_pair's_order": {"agree": 1, "disagree": 0}, "mean_difference": 0.33, "mean_absolute_difference_as_percent_of_the_mean_size": 76.7, "mean_absolute_difference_in_changes_between_members_as_percent_of_their_mean_size": 9.3}}}]}